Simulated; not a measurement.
{"formula": "ZnSO4", "space_group": "Pnma", "property": "vacancy", "of": {"defect": "O vacancy", "site": ["O", "8d", 0.125, 0.0663, 0.3331], "charge": 0}, "method": {"name": "r²SCAN supercell, relaxed in a fixed cell", "program": "dft", "known_error": "In 25 pure metals the vacancy's energy was 0.3 eV from the measured one on average and up to 1.1 eV off, and O's in twelve oxides 0.8 eV and up to 1.9; no alloy or metallic compound was checked, and of magnetic compounds only two oxides, whose O vacancies were 0.3 and 0.9 eV too high."}, "notes": ["It is in a supercell of 96 atoms that repeats every 10.9 Å.", "In the compound the chemical potential of O is at most its element's, and wherever it is lower, the vacancy costs less by as much.", "Only the neutral defect was calculated, though in a crystal with a gap a charged one may cost less.", "An element's sites are numbered in the order in which the structure lists them.", "The remaining notes are on the crystal's structure and ground state.", "The gap in r²SCAN is typically 20 to 30% too narrow, by our tests."], "structure": {"cell": {"a": 8.615, "b": 6.678, "c": 4.763}, "sites": [["Zn", "4a", 0, 0, 0], ["S", "4c", 0.1785, 0.25, 0.4709], ["O", "4c", 0.1261, 0.25, 0.7676], ["O", "4c", 0.353, 0.25, 0.453], ["O", "8d", 0.125, 0.0663, 0.3331]], "relaxed_in": "r²SCAN", "starting_structure": "a measured one from the Crystallography Open Database"}, "values": {"formation_energy_with_its_atom_put_in_its_element_eV": 2.76, "the_same_with_no_atom_moved_eV": 3.33, "element_as": "O₂ molecules", "change_of_net_moment_muB": 0.0}, "ground_state": {"method": "r²SCAN", "program": "dft", "energy_above_hull_meV_per_atom": 0, "magnetic_order": "none"}, "notes_on_the_results": {"notes": ["Of the sites that DFT relaxed, the cheapest is O3.", "Relaxing moves the nearest atom, S, by 0.24 Å inwards.", "The crystal's gap in r²SCAN is 4.84 eV, and the vacancy leaves no level deep in it, and no free electrons or holes. Its filled levels lie up to about 0.2 eV above the valence band, so any electrons that it frees lie there or lower.", "The vacancy is set against the supercell relaxed without it, which lies 0.05 eV under the undistorted crystal. A learned potential (PET-OMat) gave DFT its first guesses, and found no other low minimum by pushing the atoms around this vacancy. From the undistorted crystal, DFT reached the same energy. Also relaxed: O1, 0.16 eV higher (its largest move is Zn's 0.35 Å and its highest filled level lies about 0.9 eV above the valence band); O2, 0.55 eV higher (its largest move is Zn's 0.22 Å and its highest filled level lies about 0.7 eV above the valence band)."]}, "run_times": {"this_property": ["The learned potential PET-OMat, relaxations of a supercell with a vacancy (95 atoms, 3 defect positions): 4.4 min on 16 vCPUs (AMD EPYC).", "r²SCAN relaxation in a fixed cell, 6 runs (9 k-points): from 28 s (95 atoms, 5 steps) to 71 s (95 atoms, 10 steps) on 16 vCPUs, summing to 4.5 min.", "r²SCAN single point, 15 runs: from 20 s (95 atoms, 9 k-points) to 50 s (95 atoms, 9 k-points, spin-polarised) on 16 vCPUs (AMD EPYC), summing to 8.8 min.", "r²SCAN single point, 2 runs (24 atoms): 10 s (36 k-points) and 15 s (64 k-points) on 4 vCPUs (AMD EPYC).", "Together these used 4.7 vCPU-hours.", "Its runs, timed or not, include those on the perfect crystal, but not any shared ones behind its element's energy."]}}